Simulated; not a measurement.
{"formula": "AgCrTeO6", "space_group": "Cc", "property": "infrared spectrum", "method": {"name": "r²SCAN, from the harmonic vibrations at Γ and the Born charges, with those charges from Berry phases, and with the electronic permittivity in HSE06", "program": "dft", "known_error": "In our tests of r²SCAN on 200 measured infrared and Raman lines of 41 crystals, half of the frequencies were within 1.6% and nine in ten within 7%, soft ones worst, but no intensity was compared with a measurement; none of those tests was on a magnet."}, "notes": ["In our tests HSE06's electronic permittivity was 5% below the measured one in MnO, and 7 to 25% below PBEsol+U's in four oxides.", "By symmetry, the optical modes are 25A′ + 26A″, seen in both Raman and infrared spectra.", "Only a few kinds of bond are examined in naming a mode's motion, so it may also stretch others.", "The lines are at their harmonic, transverse frequencies. Stability away from Γ wasn't calculated. Intensities are areas, averaged over directions and for a mole of the formula as it's written. A relative one has the largest as 100. Brackets give the direction of the field that is absorbed. Only the main shares of the kinetic energy are given.", "The values leave out spin–orbit coupling.", "The remaining notes are on the crystal's structure and ground state.", "r²SCAN can choose the wrong magnetic order, or give one to a crystal that really has none."], "caution": "Some of these results are doubtful; see the notes after them.", "structure": {"cell": {"a": 5.096, "b": 8.84, "c": 9.589, "beta": 93.42}, "sites": [["Ag", "4a", 0, 0.0018, 0], ["Cr", "4a", 0.0032, 0.3528, 0.2467], ["Te", "4a", 0.002, 0.3062, 0.7463], ["O", "4a", 0.1439, 0.4751, 0.8529], ["O", "4a", 0.1941, 0.1589, 0.8593], ["O", "4a", 0.1941, 0.2186, 0.354], ["O", "4a", 0.3037, 0.3389, 0.1313], ["O", "4a", 0.3068, 0.2781, 0.6369], ["O", "4a", 0.362, 0.0254, 0.1374]], "relaxed_in": "r²SCAN", "starting_structure": "a calculated one from the Open Quantum Materials Database"}, "values": {"infrared_active_lines": 51, "strongest_line_cm-1": 448, "its_intensity_km_per_mol": 1350, "total_intensity_km_per_mol": 8016, "highest_polar_longitudinal_frequency_cm-1": 725, "lines": [{"frequency_cm-1": 55, "symmetry": "A″ (∥ b)", "relative_intensity": 0, "raman_active": true, "kinetic_energy": "Te 49%, O 34%, Cr 17%"}, {"frequency_cm-1": 66, "symmetry": "A′ (⊥ b)", "relative_intensity": 0, "raman_active": true, "kinetic_energy": "Te 45%, O 35%, Cr 20%"}, {"frequency_cm-1": 95, "symmetry": "A′ (⊥ b)", "relative_intensity": 2, "raman_active": true, "kinetic_energy": "Ag 89%"}, {"frequency_cm-1": 102, "symmetry": "A″ (∥ b)", "relative_intensity": 0, "raman_active": true, "kinetic_energy": "Ag 90%"}, {"frequency_cm-1": 117, "symmetry": "A″ (∥ b)", "relative_intensity": 0, "raman_active": true, "kinetic_energy": "Te 63%, O 30%"}, {"frequency_cm-1": 139, "symmetry": "A″ (∥ b)", "relative_intensity": 2, "raman_active": true, "kinetic_energy": "Ag 82%"}, {"frequency_cm-1": 149, "symmetry": "A′ (⊥ b)", "relative_intensity": 7, "raman_active": true, "kinetic_energy": "Ag 68%, O 20%"}, {"frequency_cm-1": 156, "symmetry": "A″ (∥ b)", "relative_intensity": 0, "raman_active": true, "kinetic_energy": "Cr 59%, Te 20%, O 16%"}, {"frequency_cm-1": 161, "symmetry": "A′ (⊥ b)", "relative_intensity": 9, "raman_active": true, "kinetic_energy": "Cr 38%, Te 31%, O 17%"}, {"frequency_cm-1": 165, "symmetry": "A′ (⊥ b)", "relative_intensity": 2, "raman_active": true, "kinetic_energy": "Ag 54%, Te 16%, Cr 15%"}, {"frequency_cm-1": 171, "symmetry": "A″ (∥ b)", "relative_intensity": 0, "raman_active": true, "kinetic_energy": "Ag 84%"}, {"frequency_cm-1": 207, "symmetry": "A′ (⊥ b)", "relative_intensity": 7, "raman_active": true, "kinetic_energy": "O 87%"}, {"frequency_cm-1": 221, "symmetry": "A″ (∥ b)", "relative_intensity": 0, "raman_active": true, "kinetic_energy": "O 88%"}, {"frequency_cm-1": 226, "symmetry": "A′ (⊥ b)", "relative_intensity": 3, "raman_active": true, "kinetic_energy": "O 94%"}, {"frequency_cm-1": 233, "symmetry": "A″ (∥ b)", "relative_intensity": 2, "raman_active": true, "kinetic_energy": "O 97%"}, {"frequency_cm-1": 265, "symmetry": "A″ (∥ b)", "relative_intensity": 0, "raman_active": true, "kinetic_energy": "O 90%"}, {"frequency_cm-1": 272, "symmetry": "A′ (⊥ b)", "relative_intensity": 4, "raman_active": true, "kinetic_energy": "O 75%"}, {"frequency_cm-1": 312, "symmetry": "A′ (⊥ b)", "relative_intensity": 28, "raman_active": true, "kinetic_energy": "O 85%"}, {"frequency_cm-1": 313, "symmetry": "A″ (∥ b)", "relative_intensity": 0, "raman_active": true, "kinetic_energy": "O 85%"}, {"frequency_cm-1": 315, "symmetry": "A″ (∥ b)", "relative_intensity": 0, "raman_active": true, "kinetic_energy": "O 90%"}, {"frequency_cm-1": 317, "symmetry": "A′ (⊥ b)", "relative_intensity": 7, "raman_active": true, "kinetic_energy": "O 96%"}, {"frequency_cm-1": 330, "symmetry": "A″ (∥ b)", "relative_intensity": 33, "raman_active": true, "kinetic_energy": "O 69%, Te 29%"}, {"frequency_cm-1": 334, "symmetry": "A′ (⊥ b)", "relative_intensity": 1, "raman_active": true, "kinetic_energy": "O 54%, Te 39%"}, {"frequency_cm-1": 355, "symmetry": "A″ (∥ b)", "relative_intensity": 1, "raman_active": true, "kinetic_energy": "Cr 59%, O 25%, Te 16%"}, {"frequency_cm-1": 360, "symmetry": "A′ (⊥ b)", "relative_intensity": 0, "raman_active": true, "kinetic_energy": "Cr 59%, O 21%, Te 18%"}, {"frequency_cm-1": 366, "symmetry": "A″ (∥ b)", "relative_intensity": 0, "raman_active": true, "kinetic_energy": "Cr 50%, O 36%"}, {"frequency_cm-1": 376, "symmetry": "A′ (⊥ b)", "relative_intensity": 2, "raman_active": true, "kinetic_energy": "Cr 49%, O 45%"}, {"frequency_cm-1": 428, "symmetry": "A″ (∥ b)", "relative_intensity": 0, "raman_active": true, "kinetic_energy": "O 90%", "motion": "stretches Cr–O"}, {"frequency_cm-1": 448, "symmetry": "A′ (⊥ b)", "relative_intensity": 100, "raman_active": true, "kinetic_energy": "O 90%", "motion": "stretches Cr–O"}, {"frequency_cm-1": 471, "symmetry": "A′ (⊥ b)", "relative_intensity": 28, "raman_active": true, "kinetic_energy": "O 94%", "motion": "stretches Cr–O"}, {"frequency_cm-1": 478, "symmetry": "A″ (∥ b)", "relative_intensity": 12, "raman_active": true, "kinetic_energy": "O 88%", "motion": "stretches Cr–O"}, {"frequency_cm-1": 493, "symmetry": "A′ (⊥ b)", "relative_intensity": 58, "raman_active": true, "kinetic_energy": "O 86%", "motion": "stretches Cr–O"}, {"frequency_cm-1": 501, "symmetry": "A″ (∥ b)", "relative_intensity": 46, "raman_active": true, "kinetic_energy": "O 84%, Cr 15%", "motion": "stretches Cr–O"}, {"frequency_cm-1": 502, "symmetry": "A′ (⊥ b)", "relative_intensity": 5, "raman_active": true, "kinetic_energy": "O 94%", "motion": "stretches Cr–O"}, {"frequency_cm-1": 519, "symmetry": "A″ (∥ b)", "relative_intensity": 35, "raman_active": true, "kinetic_energy": "O 96%", "motion": "stretches Cr–O"}, {"frequency_cm-1": 564, "symmetry": "A″ (∥ b)", "relative_intensity": 1, "raman_active": true, "kinetic_energy": "O 93%", "motion": "stretches Te–O"}, {"frequency_cm-1": 570, "symmetry": "A′ (⊥ b)", "relative_intensity": 31, "raman_active": true, "kinetic_energy": "O 92%", "motion": "stretches Te–O"}, {"frequency_cm-1": 570, "symmetry": "A″ (∥ b)", "relative_intensity": 0, "raman_active": true, "kinetic_energy": "O 96%", "motion": "stretches Te–O"}, {"frequency_cm-1": 575, "symmetry": "A′ (⊥ b)", "relative_intensity": 7, "raman_active": true, "kinetic_energy": "O 94%", "motion": "stretches Te–O"}, {"frequency_cm-1": 577, "symmetry": "A″ (∥ b)", "relative_intensity": 22, "raman_active": true, "kinetic_energy": "O 91%", "motion": "stretches Te–O"}, {"frequency_cm-1": 587, "symmetry": "A′ (⊥ b)", "relative_intensity": 24, "raman_active": true, "kinetic_energy": "O 96%", "motion": "stretches Te–O"}, {"frequency_cm-1": 617, "symmetry": "A′ (⊥ b)", "relative_intensity": 85, "raman_active": true, "kinetic_energy": "O 74%, Cr 16%"}, {"frequency_cm-1": 625, "symmetry": "A′ (⊥ b)", "relative_intensity": 2, "raman_active": true, "kinetic_energy": "O 96%", "motion": "stretches Cr–O"}, {"frequency_cm-1": 625, "symmetry": "A″ (∥ b)", "relative_intensity": 10, "raman_active": true, "kinetic_energy": "O 97%", "motion": "stretches Cr–O"}, {"frequency_cm-1": 646, "symmetry": "A″ (∥ b)", "relative_intensity": 0, "raman_active": true, "kinetic_energy": "O 83%", "motion": "stretches Te–O"}, {"frequency_cm-1": 664, "symmetry": "A′ (⊥ b)", "relative_intensity": 2, "raman_active": true, "kinetic_energy": "O 98%", "motion": "stretches Te–O"}, {"frequency_cm-1": 670, "symmetry": "A″ (∥ b)", "relative_intensity": 2, "raman_active": true, "kinetic_energy": "O 98%", "motion": "stretches Te–O"}, {"frequency_cm-1": 677, "symmetry": "A′ (⊥ b)", "relative_intensity": 0, "raman_active": true, "kinetic_energy": "O 95%", "motion": "stretches Te–O"}, {"frequency_cm-1": 681, "symmetry": "A′ (⊥ b)", "relative_intensity": 0, "raman_active": true, "kinetic_energy": "O 93%", "motion": "stretches Te–O"}, {"frequency_cm-1": 683, "symmetry": "A″ (∥ b)", "relative_intensity": 0, "raman_active": true, "kinetic_energy": "O 83%"}, {"frequency_cm-1": 690, "symmetry": "A″ (∥ b)", "relative_intensity": 9, "raman_active": true, "kinetic_energy": "O 94%", "motion": "stretches Te–O"}]}, "ground_state": {"method": "r²SCAN", "program": "dft", "energy_above_hull_meV_per_atom": 59, "magnetic_order": "antiferromagnetic"}, "notes_on_the_results": {"notes": ["The second strongest line, at 617 cm⁻¹, is 85% as strong as the strongest, so a small error could make them change places.", "The Born charges, as means over directions and each element's atoms, are 2.42 for Ag, 4.01 for Cr, 5.60 for Te and −2.00 for O. A line's dipole needn't follow from the mean Born charges, since their principal values run from 1.31 to 3.17 for Ag, from 2.78 to 5.18 for Cr, from 3.46 to 7.00 for Te and from −4.20 to −0.65 for O.", "The remaining notes are on the crystal's structure and ground state.", "The crystal's relaxation began in space group P-31c with 18 atoms in the primitive cell, and didn't keep that symmetry.", "Without a U, the gap in r²SCAN of a compound with moments on an open d shell can be several times too narrow."]}, "run_times": {"this_property": ["r²SCAN finite-difference Γ-point phonons with their ground state (18 atoms, 180 k-points, spin-polarised): 36 min on 16 vCPUs (AMD EPYC).", "r²SCAN single point with Berry-phase polarisation, 55 runs (18 atoms, 256 k-points, spin-polarised): 39 to 71 s each on 16 vCPUs (AMD EPYC), summing to 47 min.", "HSE06 single point (18 atoms, 45 k-points, spin-polarised): 73 s on 16 vCPUs (AMD EPYC).", "HSE06 DFPT permittivity and Born charges with their ground state (18 atoms, 45 k-points, further k-points of its own for the field's response, spin-polarised): 14 min on 32 vCPUs (AMD EPYC).", "Together these used 30 vCPU-hours."]}}